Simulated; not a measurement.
{"material": "amorphous Zr₅₅Ta₃₀Ba₁₀La₅ oxide", "family": "amorphous high-κ oxides", "design": {"base": "Zr", "second": "Ta", "second_percent": 30, "third": "La", "third_percent": 5, "fourth": "Ba", "fourth_percent": 10, "nitrogen": 0}, "nominal_atomic_percent": {"Ba": 3.31, "La": 1.65, "O": 66.94, "Ta": 9.92, "Zr": 18.18}, "method": "One cell of this glass, which learned potentials quenched from the melt and DFT then relaxed. One cell's values scatter about the glass's. Springs kept the hot anions from pairing. So fast a quench leaves more disorder than a real glass has, and the composition may really crystallise or unmix. VASP then calculated the cells in r²SCAN+rVV10 at one k-point, without spin. A cell counts as relaxed if no force is over 0.15 eV/Å. A learned potential proposes how the ions follow a strain or a field, and directions in which it slides are pinned. That can leave one cell's modulus a fifth too high. The moduli are Voigt's averages, an upper bound. Neighbours are counted within 1.32 times the cation's usual distance to its three nearest anions, and their means are over the cations. The mean bond length averages each kind of bond's median. The formation energy is from the elements' crystals and molecules, whose runs had their own cutoff and k-meshes, with no correction. The electrons' responses are plain r²SCAN's. The spectrum is of independent electrons on a finer mesh, with the empty bands raised by HSE06's shift. Tauc's line is fitted where α is 30,000 to 200,000 per cm, and no gap is given where it ends well below the cells' lowest transitions. The index is at 633 nm, from ε∞ in a finite field, with that spectrum's dispersion.", "check_against_measurements": {"summary": "Against measurements on dense films and bulk glasses of oxides and oxynitrides, this method's mean error, and its root-mean-square error in a change, were: density 1% low and 5% (45 cases); Young's modulus 18% low and 21% (29 cases); index 1% high and 3% (34 cases); dielectric constant κ 3% low and 37% (76 cases); Tauc gap 13% low and 23% (31 cases, and 1 with no value). Over amorphous materials of all sorts, they were 1% high and 2% for 50 bond lengths, and 1% high and 13% for 53 coordination numbers. No formation energy or thermal conductivity was compared.", "properties": {"density": {"bar": "met", "least_change_taken_as_resolved": "12%"}, "Young's modulus": {"bar": "missed, with an error in a change of 21% (23% among films), against a bar of 11% and 64% for predicting no change", "least_change_taken_as_resolved": "26%"}, "refractive index": {"bar": "missed, with an error in a change of 4.1% among films, against a bar of 3.5% and 19% for predicting no change", "least_change_taken_as_resolved": "7%"}, "dielectric constant κ": {"bar": "missed, with an error in a change of 37% (45% among films), against a bar of 15% and 90% for predicting no change", "least_change_taken_as_resolved": "57%"}, "Tauc gap": {"bar": "missed, with an error in a change of 23%, against a bar of 9% and 39% for predicting no change", "least_change_taken_as_resolved": "26%"}, "mean bond length": {"bar": "missed, with an error in a change of 2.7% among films, against a bar of 2% and 22% for predicting no change", "least_change_taken_as_resolved": "4%"}, "mean coordination number": {"bar": "missed, with an error in a change of 13% (15% among films), against a bar of 10% and 69% for predicting no change", "least_change_taken_as_resolved": "17%"}}}, "known_limit": "In the comparison with measurements, five of nine films with much La or Zr had a calculated κ of 1.6 to 1.8 times the measured one, though two of LaLuO₃ had a third too little. So a rise in κ that comes from adding either may not be real.", "atoms_in_the_cell": {"Ba": 3, "La": 2, "O": 67, "Ta": 10, "Zr": 18}, "density_g_per_cm3": 6.509, "youngs_modulus_gpa": 128.661, "mean_coordination": 6.515, "mean_bond_length_angstrom": 2.202, "formation_energy_ev_per_atom": -3.473, "static_dielectric_constant": 23.046, "refractive_index": 2.142, "tauc_gap_ev": 4.889, "bulk_modulus_gpa": 101.413, "shear_modulus_gpa": 49.924, "electronic_dielectric_constant": 4.431, "hse06_gap_between_levels_at_gamma_ev": 4.779, "failures": [], "structure_from_the_learned_potential": {"cubic_cell_side_angstrom": 11.028, "positions_angstrom": {"Ba": [[1.605, 6.584, 0.162], [10.496, 4.904, 2.756], [6.715, 5.315, 8.348]], "La": [[3.307, 0.226, 3.606], [8.128, 2.474, 0.166]], "O": [[4.683, 6.995, 1.151], [10.952, 6.411, 7.457], [8.93, 8.544, 10.123], [1.855, 8.2, 2.278], [6.716, 6.643, 10.596], [3.967, 3.373, 8.995], [9.027, 3.28, 9.221], [0.284, 7.127, 4.443], [8.83, 4.849, 7.018], [5.865, 1.207, 10.627], [6.981, 0.605, 7.993], [8.259, 5.264, 1.114], [6.072, 6.965, 6.094], [6.59, 4.367, 5.415], [10.186, 10.004, 1.755], [7.67, 8.137, 1.622], [2.572, 5.736, 2.688], [1.511, 3.279, 3.829], [4.551, 4.778, 6.936], [5.827, 5.719, 3.122], [2.29, 3.342, 6.901], [1.294, 4.683, 9.132], [3.063, 8.674, 10.304], [8.701, 2.561, 3.786], [1.158, 0.546, 2.563], [6.55, 3.027, 2.037], [4.818, 1.965, 6.879], [4.055, 9.429, 2.334], [9.043, 0.556, 9.876], [4.218, 4.31, 1.103], [8.185, 0.653, 2.013], [2.135, 1.161, 5.679], [2.342, 6.012, 6.823], [10.135, 10.03, 4.393], [1.426, 0.316, 7.935], [0.412, 8.915, 7.212], [9.67, 10.896, 6.944], [5.701, 0.294, 2.683], [3.943, 3.681, 4.121], [7.593, 0.18, 4.775], [10.53, 4.073, 5.23], [3.48, 7.673, 5.0], [8.242, 7.981, 4.427], [8.404, 5.389, 4.206], [2.691, 1.753, 10.176], [6.666, 9.666, 6.443], [10.754, 2.64, 7.369], [7.918, 2.322, 6.444], [9.632, 6.152, 9.631], [5.458, 8.655, 8.506], [10.277, 7.227, 1.441], [1.563, 9.518, 4.766], [0.34, 8.639, 9.72], [2.963, 8.715, 7.348], [8.731, 8.201, 7.331], [4.623, 10.584, 5.614], [1.449, 3.726, 1.173], [10.398, 1.954, 1.271], [5.772, 8.183, 3.688], [3.324, 1.968, 1.721], [6.214, 3.884, 10.583], [3.873, 6.132, 9.354], [5.846, 9.472, 0.014], [5.788, 1.895, 4.683], [10.812, 1.378, 4.916], [0.906, 10.966, 10.627], [4.013, 10.983, 8.662]], "Ta": [[0.943, 2.8, 5.552], [2.863, 3.91, 2.454], [6.87, 6.638, 4.43], [6.232, 0.542, 6.134], [4.949, 3.507, 5.651], [8.593, 3.884, 5.413], [8.611, 7.082, 0.446], [10.094, 7.741, 8.459], [7.024, 1.649, 3.164], [2.97, 4.939, 8.194]], "Zr": [[10.403, 4.536, 8.338], [4.487, 2.649, 10.886], [6.102, 5.28, 1.112], [1.385, 1.583, 0.787], [4.848, 7.766, 10.255], [4.805, 8.611, 6.41], [0.573, 10.766, 6.016], [6.049, 9.458, 2.069], [1.539, 7.611, 5.97], [2.008, 9.636, 8.908], [3.715, 7.506, 2.973], [10.141, 10.154, 10.81], [8.562, 9.468, 5.688], [9.07, 1.494, 7.959], [3.005, 1.654, 8.059], [10.131, 0.774, 2.964], [5.825, 10.642, 9.363], [0.159, 8.606, 3.109]]}}, "structure_relaxed_by_dft": {"cubic_cell_side_angstrom": 10.997, "positions_angstrom": {"Ba": [[1.61, 6.535, 0.167], [10.47, 4.873, 2.721], [6.726, 5.313, 8.326]], "La": [[3.288, 0.216, 3.592], [8.102, 2.462, 0.156]], "O": [[4.661, 6.941, 1.152], [10.915, 6.373, 7.434], [8.898, 8.507, 10.077], [1.859, 8.189, 2.263], [6.706, 6.62, 10.567], [3.961, 3.335, 8.976], [8.998, 3.249, 9.175], [0.295, 7.081, 4.431], [8.812, 4.824, 6.985], [5.872, 1.181, 10.622], [6.961, 0.686, 7.995], [8.254, 5.21, 1.082], [6.079, 6.98, 6.101], [6.58, 4.411, 5.41], [10.13, 9.955, 1.759], [7.634, 8.074, 1.623], [2.547, 5.73, 2.664], [1.505, 3.244, 3.798], [4.576, 4.81, 6.956], [5.805, 5.714, 3.126], [2.331, 3.337, 6.851], [1.301, 4.635, 9.12], [3.068, 8.658, 10.311], [8.669, 2.547, 3.758], [1.121, 0.532, 2.546], [6.523, 3.048, 2.017], [4.824, 1.988, 6.857], [4.077, 9.391, 2.32], [8.985, 0.524, 9.826], [4.203, 4.29, 1.093], [8.119, 0.609, 1.987], [2.132, 1.148, 5.671], [2.34, 6.012, 6.851], [10.108, 10.003, 4.378], [1.423, 0.315, 7.935], [0.383, 8.887, 7.187], [9.624, 10.872, 6.898], [5.624, 0.336, 2.67], [3.93, 3.754, 4.112], [7.538, 0.177, 4.716], [10.507, 4.071, 5.185], [3.484, 7.649, 4.999], [8.252, 7.958, 4.394], [8.386, 5.375, 4.166], [2.672, 1.734, 10.153], [6.665, 9.708, 6.499], [10.733, 2.642, 7.322], [7.857, 2.305, 6.391], [9.61, 6.125, 9.615], [5.449, 8.623, 8.496], [10.254, 7.205, 1.434], [1.557, 9.489, 4.748], [0.343, 8.601, 9.7], [2.953, 8.713, 7.336], [8.694, 8.172, 7.291], [4.623, 10.587, 5.598], [1.425, 3.722, 1.148], [10.338, 1.928, 1.24], [5.773, 8.181, 3.697], [3.3, 1.968, 1.726], [6.183, 3.871, 10.536], [3.849, 6.099, 9.383], [5.847, 9.438, 0.035], [5.766, 1.951, 4.66], [10.778, 1.372, 4.894], [0.893, 10.908, 10.612], [4.045, 10.963, 8.652]], "Ta": [[0.932, 2.789, 5.538], [2.843, 3.897, 2.449], [6.858, 6.628, 4.426], [6.227, 0.599, 6.125], [4.927, 3.54, 5.647], [8.567, 3.873, 5.374], [8.589, 7.033, 0.429], [10.066, 7.73, 8.422], [6.978, 1.642, 3.138], [2.984, 4.907, 8.193]], "Zr": [[10.386, 4.525, 8.317], [4.488, 2.614, 10.87], [6.077, 5.242, 1.119], [1.367, 1.581, 0.777], [4.843, 7.733, 10.247], [4.8, 8.618, 6.404], [0.574, 10.727, 6.006], [6.072, 9.461, 2.079], [1.543, 7.581, 5.954], [2.009, 9.613, 8.923], [3.71, 7.479, 2.968], [10.092, 10.113, 10.787], [8.525, 9.449, 5.659], [9.02, 1.484, 7.936], [3.012, 1.633, 8.033], [10.084, 0.752, 2.957], [5.866, 10.589, 9.342], [0.152, 8.557, 3.092]]}}, "run_times": ["melt and quench on the learned potential PET-MAD-S 1.6 (with VASP's single points, to correct its pressure), 6 runs (96 to 100 atoms): 6,187 to 7,131 s each on 4 vCPUs (AMD EPYC).", "r²SCAN+rVV10 relaxation in VASP, 6 runs (96 to 100 atoms): 647 to 3,022 s each on 16 vCPUs (AMD EPYC, Intel Xeon).", "r²SCAN response to a field in VASP, 4 runs (96 to 100 atoms): 2,148 to 2,673 s each on 16 vCPUs (AMD EPYC, Intel Xeon).", "r²SCAN+rVV10 force constants in VASP, 4 runs (96 to 100 atoms): 411 to 1,082 s each on 16 vCPUs (AMD EPYC, Intel Xeon).", "r²SCAN+rVV10 elastic constants in VASP, 6 runs (96 to 100 atoms): 661 to 1,627 s each on 16 vCPUs (AMD EPYC, Intel Xeon).", "HSE06 levels in VASP, 4 runs (96 to 100 atoms): 169 to 551 s each on 16 vCPUs (AMD EPYC, Intel Xeon).", "r²SCAN optical spectrum in VASP, 4 runs (96 to 100 atoms): 428 to 1,289 s each on 16 vCPUs (AMD EPYC, Intel Xeon)."]}